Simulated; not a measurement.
{"series": "Wet etching of Si(OSiH₃)F₂–OSiH₃, with 2 further water molecules", "what_changes": "the etchant", "about": "These values are gathered from the members' own records, and the series may have further members that aren't given here. A pair of members is compared in the methods that have both. The methods disagree on it if two put it in opposite orders, each by more than any stated margin, and it's otherwise too close to tell if one is within that margin. Signs are counted likewise. A percentage is null where the mean size is within the margin. Agreement between methods doesn't show that they're right.", "quantities": [{"quantity": "the free-energy barrier at 25 °C, in kJ/mol, as the largest rise from the separate reactants, their complex or an intermediate", "methods_and_checks": ["Each cluster is a free molecule, whose name gives the bond that breaks after a dash, or as atoms 1 and 2 of its SMILES, and one step's rate isn't a film's etch rate. The functionals' values are def2-TZVPD single points by PySCF 2.15.1, in SMD water unless another continuum is named, on B3LYP-D4's structures, which a learned potential proposed, and with B3LYP-D4's vibrations. Any CCSD(T) is Psi4 1.11's DLPNO, with MP2's correction to the basis limit and ωB97M-V's solvation. The separate reactants are the cluster alone, and the etchant with its waters, each at 1 mol/L but for water, which is pure. Every method's barrier is along the path whose top is the lowest found by ωB97M-V, though it may start from a minimum beside that path, and every method's highest free energy is on that same path, which needn't be the lowest by the other methods. These calculations missed their check against measurements. ωB97M-V's barriers are 13 kJ/mol (17%) off on average for molecules in water, and order 49 of 53 clearly different pairs rightly, but its differences are about as far off as the measured ones are large. Against films' etch rates it's 27 kJ/mol (30%) off for Si, Ge and their compounds, and 44 (54%) too low for metals' oxides. It orders only 24 of 35 clear pairs of films rightly, and wrongly makes nitride faster than silica in dilute HF, and Ge slower than Si in H₂O₂.", {"for": ["OH⁻", "H₃O⁺ (hydrolysis)"], "about": "Water's own path also runs in such a bath, so a barrier above water's doesn't mean that this etchant slows the step."}, {"for": ["H₃O⁺ (hydrolysis)"], "about": "H₃O⁺ has to stay beside the bond, and one of its own few waters attacks, so its barrier is probably higher than in a bath. "}], "members": [{"member": "water", "note": "Associative.", "ωB97M-V": 59.1, "PBE0-D3(BJ)": 58.1, "r²SCAN-D4": 48.8, "LC-ωPBE-D3(BJ)": 59.2, "CCSD(T)": 71.7, "ωB97M-V in C-PCM": 63.9}, {"member": "OH⁻", "note": "Associative.", "ωB97M-V": 60.7, "PBE0-D3(BJ)": 56.3, "r²SCAN-D4": 53.1, "LC-ωPBE-D3(BJ)": 62.8, "CCSD(T)": 62.0, "ωB97M-V in C-PCM": 60.3}, {"member": "H₃O⁺ (hydrolysis)", "note": "Associative. Its record lists a doubt.", "PBE0-D3(BJ)": 88.2, "r²SCAN-D4": 83.6, "LC-ωPBE-D3(BJ)": 86.3, "CCSD(T)": 91.8, "ωB97M-V in C-PCM": 90.3}, {"member": "HF", "note": "Associative.", "ωB97M-V": 40.4, "PBE0-D3(BJ)": 46.3, "r²SCAN-D4": 36.5, "LC-ωPBE-D3(BJ)": 46.5, "CCSD(T)": 54.8, "ωB97M-V in C-PCM": 53.8}, {"member": "F⁻", "note": "Associative.", "ωB97M-V": 64.7, "PBE0-D3(BJ)": 61.2, "r²SCAN-D4": 52.0, "LC-ωPBE-D3(BJ)": 59.7, "CCSD(T)": 76.9, "ωB97M-V in C-PCM": 62.2}, {"member": "HF₂⁻", "note": "Associative.", "ωB97M-V": 35.0, "PBE0-D3(BJ)": 49.0, "r²SCAN-D4": 27.7, "LC-ωPBE-D3(BJ)": 47.6, "CCSD(T)": 52.7, "ωB97M-V in C-PCM": 41.8}, {"member": "H₃PO₄", "note": "Associative.", "ωB97M-V": 63.6, "PBE0-D3(BJ)": 66.7, "LC-ωPBE-D3(BJ)": 65.3, "ωB97M-V in C-PCM": 71.3}]}, {"quantity": "the path's highest free energy above the separate reactants at 25 °C, in kJ/mol", "methods_and_checks": ["Each cluster is a free molecule, whose name gives the bond that breaks after a dash, or as atoms 1 and 2 of its SMILES, and one step's rate isn't a film's etch rate. The functionals' values are def2-TZVPD single points by PySCF 2.15.1, in SMD water unless another continuum is named, on B3LYP-D4's structures, which a learned potential proposed, and with B3LYP-D4's vibrations. Any CCSD(T) is Psi4 1.11's DLPNO, with MP2's correction to the basis limit and ωB97M-V's solvation. The separate reactants are the cluster alone, and the etchant with its waters, each at 1 mol/L but for water, which is pure. Every method's barrier is along the path whose top is the lowest found by ωB97M-V, though it may start from a minimum beside that path, and every method's highest free energy is on that same path, which needn't be the lowest by the other methods. These calculations missed their check against measurements. ωB97M-V's barriers are 13 kJ/mol (17%) off on average for molecules in water, and order 49 of 53 clearly different pairs rightly, but its differences are about as far off as the measured ones are large. Against films' etch rates it's 27 kJ/mol (30%) off for Si, Ge and their compounds, and 44 (54%) too low for metals' oxides. It orders only 24 of 35 clear pairs of films rightly, and wrongly makes nitride faster than silica in dilute HF, and Ge slower than Si in H₂O₂.", {"for": ["OH⁻", "H₃O⁺ (hydrolysis)"], "about": "Water's own path also runs in such a bath, so a barrier above water's doesn't mean that this etchant slows the step."}, {"for": ["H₃O⁺ (hydrolysis)"], "about": "H₃O⁺ has to stay beside the bond, and one of its own few waters attacks, so its barrier is probably higher than in a bath. "}], "members": [{"member": "water", "ωB97M-V": 59.1, "PBE0-D3(BJ)": 58.1, "r²SCAN-D4": 48.8, "LC-ωPBE-D3(BJ)": 59.2, "CCSD(T)": 71.7, "ωB97M-V in C-PCM": 63.9}, {"member": "OH⁻", "ωB97M-V": 23.5, "PBE0-D3(BJ)": 29.1, "r²SCAN-D4": 19.9, "LC-ωPBE-D3(BJ)": 29.8, "CCSD(T)": 33.1, "ωB97M-V in C-PCM": 17.8}, {"member": "H₃O⁺ (hydrolysis)", "PBE0-D3(BJ)": 88.2, "r²SCAN-D4": 83.6, "LC-ωPBE-D3(BJ)": 86.3, "CCSD(T)": 91.8, "ωB97M-V in C-PCM": 90.3}, {"member": "HF", "ωB97M-V": 40.4, "PBE0-D3(BJ)": 46.3, "r²SCAN-D4": 36.5, "LC-ωPBE-D3(BJ)": 46.5, "CCSD(T)": 54.8, "ωB97M-V in C-PCM": 53.8}, {"member": "F⁻", "ωB97M-V": 37.7, "PBE0-D3(BJ)": 44.1, "r²SCAN-D4": 31.0, "LC-ωPBE-D3(BJ)": 42.8, "CCSD(T)": 54.3, "ωB97M-V in C-PCM": 35.8}, {"member": "HF₂⁻", "ωB97M-V": 35.0, "PBE0-D3(BJ)": 49.0, "r²SCAN-D4": 27.7, "LC-ωPBE-D3(BJ)": 47.6, "CCSD(T)": 52.7, "ωB97M-V in C-PCM": 41.8}, {"member": "H₃PO₄", "ωB97M-V": 63.6, "PBE0-D3(BJ)": 66.7, "LC-ωPBE-D3(BJ)": 65.3, "ωB97M-V in C-PCM": 71.3}]}, {"quantity": "the free energy of the whole reaction with the neutral reagent, between separate molecules with no explicit water at 25 °C, in kJ/mol", "methods_and_checks": ["Each cluster is a free molecule, whose name gives the bond that breaks after a dash, or as atoms 1 and 2 of its SMILES, and one step's rate isn't a film's etch rate. The functionals' values are def2-TZVPD single points by PySCF 2.15.1, in SMD water unless another continuum is named, on B3LYP-D4's structures, which a learned potential proposed, and with B3LYP-D4's vibrations. Any CCSD(T) is Psi4 1.11's DLPNO, with MP2's correction to the basis limit and ωB97M-V's solvation. The separate reactants are the cluster alone, and the etchant with its waters, each at 1 mol/L but for water, which is pure.", "Against eight measured equilibria, ωB97M-V's net reactions are 28 kJ/mol (109%) too favourable for the four in which HF replaces a borate's OH, and 6 (47%) off on average for the rest.", {"for": ["HF"], "about": "Against the NBS tables (Wagman et al., J. Phys. Chem. Ref. Data 11, Suppl. 2, 1982), ωB97M-V in SMD hydrates a lone HF 14 kJ/mol (43%) too weakly, and a water 4 kJ/mol (16%) too strongly, which by itself makes the side with HF too high."}], "members": [{"member": "water", "ωB97M-V": 6.5, "PBE0-D3(BJ)": 7.6, "r²SCAN-D4": 5.5, "LC-ωPBE-D3(BJ)": 9.4, "CCSD(T)": 9.1, "ωB97M-V in C-PCM": 7.0}, {"member": "HF", "ωB97M-V": -13.7, "PBE0-D3(BJ)": -11.6, "r²SCAN-D4": -17.3, "LC-ωPBE-D3(BJ)": -9.1, "CCSD(T)": -13.4, "ωB97M-V in C-PCM": -10.6}, {"member": "H₃PO₄", "ωB97M-V": 22.4, "PBE0-D3(BJ)": 22.9, "r²SCAN-D4": 22.5, "LC-ωPBE-D3(BJ)": 22.6, "CCSD(T)": 23.3, "ωB97M-V in C-PCM": 24.5}], "agreement": {"margin": 4.0, "all methods": {"on_each_member's_sign": {"agree": 3, "disagree": 0}, "on_each_pair's_order": {"agree": 3, "disagree": 0}}, "PBE0-D3(BJ) against ωB97M-V": {"on_each_member's_sign": {"agree": 3, "disagree": 0}, "on_each_pair's_order": {"agree": 3, "disagree": 0}, "mean_difference": 1.23, "mean_absolute_difference_as_percent_of_the_mean_size": 8.7, "mean_absolute_difference_in_changes_between_members_as_percent_of_their_mean_size": 4.4}, "r²SCAN-D4 against ωB97M-V": {"on_each_member's_sign": {"agree": 3, "disagree": 0}, "on_each_pair's_order": {"agree": 3, "disagree": 0}, "mean_difference": -1.5, "mean_absolute_difference_as_percent_of_the_mean_size": 11.0, "mean_absolute_difference_in_changes_between_members_as_percent_of_their_mean_size": 10.2}, "LC-ωPBE-D3(BJ) against ωB97M-V": {"on_each_member's_sign": {"agree": 3, "disagree": 0}, "on_each_pair's_order": {"agree": 3, "disagree": 0}, "mean_difference": 2.57, "mean_absolute_difference_as_percent_of_the_mean_size": 18.1, "mean_absolute_difference_in_changes_between_members_as_percent_of_their_mean_size": 12.2}, "CCSD(T) against ωB97M-V": {"on_each_member's_sign": {"agree": 3, "disagree": 0}, "on_each_pair's_order": {"agree": 3, "disagree": 0}, "mean_difference": 1.27, "mean_absolute_difference_as_percent_of_the_mean_size": 8.9, "mean_absolute_difference_in_changes_between_members_as_percent_of_their_mean_size": 6.4}, "ωB97M-V in C-PCM against ωB97M-V": {"on_each_member's_sign": {"agree": 3, "disagree": 0}, "on_each_pair's_order": {"agree": 3, "disagree": 0}, "mean_difference": 1.9, "mean_absolute_difference_as_percent_of_the_mean_size": 13.4, "mean_absolute_difference_in_changes_between_members_as_percent_of_their_mean_size": 7.2}}}]}